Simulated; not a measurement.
{"formula": "CaMg2WN4", "space_group": "Pmn2_1", "property": "band gap under pressure", "method": {"name": "r²SCAN, from cells of slightly less and more volume with the shape and atoms relaxed, at 0 K", "program": "dft", "known_error": "In our tests of r²SCAN on nine mostly stiff crystals without moments, the gap's dE/d ln V was on average 1.0 eV from the measured one and its dE/dP 7 meV per GPa, though a soft crystal's error per GPa can be many times that."}, "notes": ["The slopes leave out spin–orbit coupling, which can change them.", "The remaining notes are on the crystal's structure and ground state.", "The gap in r²SCAN is typically 20 to 30% too narrow, by our tests."], "caution": "Some of these results are doubtful; see the notes after them.", "structure": {"cell": {"a": 7.197, "b": 5.845, "c": 5.335}, "sites": [["Ca", "2a", 0, 0.1694, 0], ["Mg", "4b", 0.2469, 0.3308, 0.4832], ["W", "2a", 0, 0.8134, 0.474], ["N", "2a", 0, 0.1323, 0.5401], ["N", "2a", 0, 0.7845, 0.1272], ["N", "4b", 0.2122, 0.6686, 0.5949]], "relaxed_in": "r²SCAN", "starting_structure": "a calculated one from the Alexandria database"}, "values": {"gap_slope_with_pressure_meV_per_GPa": null, "gap_slope_with_log_volume_eV": null, "least_direct_gap_slope_with_log_volume_eV": null, "hydrostatic_bulk_modulus_GPa": 113}, "ground_state": {"method": "r²SCAN", "program": "dft", "energy_above_hull_meV_per_atom": 1, "band_gap_eV": 3.77, "band_gap_with_spin_orbit_eV": 3.76, "magnetic_order": "none"}, "notes_on_the_results": {"notes": ["With 2% less and more volume (steps of 0.02 in ln V), and the shape and atoms relaxed, the pressure changes by +2.32 and −2.19 GPa, which is a bulk modulus of 113 GPa. Each 1% of volume changes a by 0.09%, b by 0.40% and c by 0.51%.", "The r²SCAN gap changes by +76 meV when squeezed and by −93 meV when stretched. Those make no single slope. The squeezed side alone gives a dE/d ln V of −3.82 eV and the stretched side −4.64, and neither counts as a result.", "The least direct gap changes by +25 meV when squeezed and by −46 meV when stretched. Those make no single slope. The squeezed side alone gives a dE/d ln V of −1.24 eV and the stretched side −2.28, and neither counts as a result."]}, "run_times": {"this_property": ["r²SCAN relaxation in a fixed cell, 8 runs (16 atoms, 180 k-points): from 11 s (1 step) to 31 s (5 steps) on 16 vCPUs (AMD EPYC), summing to 2.8 min.", "r²SCAN single point with band energies, 3 runs (16 atoms, 48 k-points, bands at 44 k-points): 23 to 27 s each on 4 vCPUs (AMD EPYC), summing to 76 s.", "Together these used 50 vCPU-minutes."]}}